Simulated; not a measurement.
{"formula": "La2InRhO6", "space_group": "P2_1/c", "property": "elastic stiffness", "method": {"name": "r²SCAN, from the stresses under strains of about 1% with the atoms relaxed, at 0 K", "program": "dft", "known_error": "In our tests of r²SCAN on semiconductors and insulators without moments, the bulk modulus was typically 6% from the measured one (167 crystals), and the shear modulus 4%, mostly too high (57)."}, "notes": ["The constants are the independent ones, in Voigt's notation, with x along a and y in the plane of a and b.", "The first three moduli are a polycrystal's, as Hill's means of Reuss's and Voigt's bounds, and they give the sound speeds and the Debye temperature. The hydrostatic bulk modulus is a single crystal's, in the limit of zero pressure. The minimum conductivity is Cahill's estimate of what vibrations alone would carry in the same solid fully disordered, at high temperature, and isn't the crystal's.", "An elastically stable crystal can still have unstable vibrations.", "The remaining notes are on the crystal's structure and ground state.", "The gap of an oxide of Zn, Cd, In or tetravalent Sn in r²SCAN is often half the real one."], "values": {"bulk_modulus_GPa": 175, "shear_modulus_GPa": 60.1, "young_modulus_GPa": 162, "poisson_ratio": 0.35, "elastically_stable": true, "elastic_constants_GPa": {"C11": 245, "C12": 160, "C13": 127, "C22": 233, "C23": 123, "C33": 274, "C44": 68.3, "C55": 49.4, "C66": 81.0, "C15": -5.2, "C25": -4.2, "C35": 8.1, "C46": 0.3}, "density_g_per_cm3": 7.41, "hydrostatic_bulk_modulus_GPa": 174, "bulk_modulus_bounds_GPa": [174, 175], "shear_modulus_bounds_GPa": [57.7, 62.5], "universal_anisotropy_index": 0.41, "bulk_over_shear_modulus": 2.9, "young_moduli_along_x_y_z_GPa": [126, 121, 193], "linear_compressibilities_along_x_y_z_per_TPa": [1.72, 2.11, 1.91], "longitudinal_sound_speed_km_per_s": 5.86, "transverse_sound_speed_km_per_s": 2.85, "mean_sound_speed_km_per_s": 3.2, "debye_temperature_K": 403, "minimum_lattice_thermal_conductivity_W_per_m_K": 1.1}, "structure": {"cell": {"a": 5.643, "b": 5.835, "c": 9.778, "beta": 124.56}, "sites": [["La", "4e", 0.2655, 0.0552, 0.7503], ["In", "2a", 0, 0, 0], ["Rh", "2d", 0.5, 0, 0.5], ["O", "4e", 0.1543, 0.0326, 0.2562], ["O", "4e", 0.257, 0.698, 0.0524], ["O", "4e", 0.3612, 0.2071, 0.0543]], "relaxed_in": "r²SCAN", "starting_structure": "a calculated one from the Alexandria database"}, "ground_state": {"method": "r²SCAN", "program": "dft", "energy_above_hull_meV_per_atom": 13, "magnetic_order": "none"}, "run_times": {"this_property": ["r²SCAN relaxation in a fixed cell for the elastic constants, 9 runs (20 atoms, 72 k-points): from 11 s (1 step) to 27 s (5 steps) on 16 vCPUs (AMD EPYC), summing to 2.9 min."]}}